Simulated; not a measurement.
{"formula": "NdAlH6", "space_group": "R-3m", "property": "band gap under pressure", "method": {"name": "r²SCAN, from cells of slightly less and more volume with the shape and atoms relaxed, at 0 K", "program": "our DFT code", "known_error": "In our tests of r²SCAN on nine mostly stiff crystals without moments, the gap's dE/d ln V was on average 1.0 eV from the measured one and its dE/dP 7 meV per GPa, though a soft crystal's error per GPa can be many times that; none of those tests used our PAW files with 4f in the core."}, "notes": ["With 4f held in the core, the band edges are those of the other electrons, and the real crystal may have a 4f level between them.", "The remaining notes are on the crystal's structure and ground state.", "Nd is calculated as trivalent, with its 4f electrons held in the core, so their moment and levels are left out. Its PAW file is pslibrary's, regenerated with an added f projector that was set by agreement with VASP.", "The gap in r²SCAN is usually too narrow, but the 4f levels that are left out, above all Pr's and Tb's, can really lie inside a wide gap, and make the real one narrower still."], "caution": "Some of these results are doubtful; see the notes after them.", "values": {"gap_slope_with_pressure_meV_per_GPa": 18.5, "gap_slope_with_log_volume_eV": -1.34, "least_direct_gap_slope_with_log_volume_eV": -0.49, "hydrostatic_bulk_modulus_GPa": 72.5}, "structure": {"cell": {"a": 6.426, "c": 6.185}, "sites": [["Nd", "3a", 0, 0, 0], ["Al", "3b", 0, 0, 0.5], ["H", "18h", 0.1192, 0.8808, 0.6762]], "relaxed_in": "r²SCAN", "starting_structure": "a calculated one from the Materials Project"}, "ground_state": {"method": "r²SCAN", "program": "our DFT code", "energy_above_hull_meV_per_atom": 0, "band_gap_eV": 2.52, "magnetic_order_without_4f_moments": "none"}, "notes_on_the_results": {"notes": ["With 2% less and more volume (steps of 0.02 in ln V), and the shape and atoms relaxed, the pressure changes by +1.51 and −1.39 GPa, which is a bulk modulus of 72.5 GPa. Each 1% of volume changes a by 0.39% and c by 0.23%.", "The r²SCAN gap changes by +26 meV when squeezed and by −27 meV when stretched, so dE/d ln V is −1.34 eV and dE/dP is 18.5 meV per GPa.", "The least direct gap changes by +9 meV when squeezed and by −11 meV when stretched, so its dE/d ln V is −0.49 eV and its dE/dP is 6.7 meV per GPa.", "A slope of under 1 eV in the volume is within the method's error, so even its sign is unsure."]}, "run_times": {"this_property": ["Our DFT code, r²SCAN relaxation in a fixed cell, 5 runs (8 atoms, 540 k-points): from 8 s (1 step) to 16 s (3 steps) on 4 vCPUs (AMD EPYC), summing to 59 s.", "Our DFT code, r²SCAN single point with band energies, 3 runs (8 atoms, 128 k-points, bands at 64 k-points): 5 to 6 s each on 4 vCPUs (AMD EPYC), summing to 16 s.", "Together these used 5.0 vCPU-minutes."]}}